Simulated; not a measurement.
{"material": "amorphous Be₀.₆Y₀.₄O₁.₂ on GaN", "family": "amorphous insulators on GaN and silicon carbide", "design": {"channel": "GaN", "host": "Be", "guest": "Y", "share": 0.4, "nitrogen": 0}, "what": "one periodic stack of amorphous Be₀.₆Y₀.₄O₁.₂ and GaN(0001), with two interfaces", "formula": "Be36Ga120Y24H18N120O81", "method": "Quenched from the melt with the learned potential PET-MAD, and partly relaxed in r²SCAN with the channel's inner planes held. The barriers use this stack's line-up, HSE06 edges for the channel, and dielectric-dependent PBE0 edges for the vibrating glass. The channel is two mirrored halves, whose backs are capped with hydrogen and face each other across a gap.", "check_against_measurements": {"summary": "Barriers for holes were compared with 18 photoemission values from three groups, mostly of simple oxides on GaN. A change of insulator within one group's values was 0.63 eV off, against 1.03 eV for predicting no change, but among the metal oxides alone it was hardly better than predicting no change. Barriers for electrons failed the same check (1.6 eV off, no better than no change), and oxynitrides, the interface's own dipole and the other properties are unchecked.", "properties": {"barrier for holes": {"bar": "missed, with an error in a change of 0.63 eV, where 0.5 was allowed and predicting no change gives 1.03", "least_change_taken_as_resolved": "0.65 eV"}}, "failed": {"barrier for electrons": "an error in a change of 1.63 eV, against a bar of 0.50 and 1.60 for predicting no change"}}, "known_limit": "Against 12 measured cases on GaN and SiC, ten of this method's conduction edges were within about 0.8 eV, as often high as low. MgO's was about 3 eV too low, and that of an oxide of Al and Ti 1.5 eV too high. So a change in the barrier for electrons between insulators was no better than predicting none.", "caveats": ["By our own rule, a cell is partly crystallised if its cations' strongest Bragg peak is over half a perfect crystal's. Glassy ones have 0.15 to 0.4 of it, and some lie between.", "The hybrid's gaps of these glasses can miss those of real films by about 2 eV either way. Silica's is 9.9 eV against a measured 8.9 (Afanas'ev and Stesmans, 2000), and MgO's barriers on GaN are 2.3 eV for holes and 0.1 for electrons, against a measured 1.2 and 2.8 (Supardan and colleagues, 2019)."], "quench_ps": 14.1, "partly_crystallised": false, "strongest_bragg_peak_of_the_cations": 0.185, "barriers_ev": {"electrons": 1.888, "holes": 1.67}, "r2scan_gap_at_one_k_point_ev": 2.414, "largest_force_left_ev_angstrom": 0.045, "structure_from_learned_potential": {"lattice_angstrom": [[9.567, 5.524, 0.0], [-9.567, 5.524, 0.0], [0.0, 0.0, 45.766]], "sites_fractional": [["Ga", 0.9953, 0.4997, 0.6125], ["Ga", 0.1613, 0.8326, 0.613], ["Ga", 0.9965, 0.0006, 0.6129], ["Ga", 0.1622, 0.3305, 0.6111], ["Ga", 0.3259, 0.6624, 0.6132], ["Ga", 0.3279, 0.165, 0.6129], ["Ga", 0.4956, 0.4968, 0.6115], ["Ga", 0.6579, 0.8238, 0.6116], ["Ga", 0.4956, 0.9918, 0.6154], ["Ga", 0.6588, 0.33, 0.6126], ["Ga", 0.8244, 0.666, 0.6159], ["Ga", 0.8299, 0.1641, 0.6133], ["N", 0.162, 0.6656, 0.599], ["N", 0.3314, 0.9977, 0.6004], ["N", 0.1619, 0.1639, 0.5979], ["N", 0.3283, 0.498, 0.5988], ["N", 0.4934, 0.8275, 0.5985], ["N", 0.4935, 0.3285, 0.5982], ["N", 0.6634, 0.6628, 0.5978], ["N", 0.8267, 0.9954, 0.5999], ["N", 0.6614, 0.1614, 0.6003], ["N", 0.8278, 0.5005, 0.6003], ["N", 0.9931, 0.8315, 0.6001], ["N", 0.9933, 0.3321, 0.5987], ["Ga", 0.1665, 0.6667, 0.5563], ["Ga", 0.3337, 0.9997, 0.557], ["Ga", 0.1664, 0.1661, 0.5558], ["Ga", 0.3331, 0.5003, 0.5562], ["Ga", 0.499, 0.8328, 0.5563], ["Ga", 0.4991, 0.3325, 0.556], ["Ga", 0.6671, 0.6663, 0.5559], ["Ga", 0.8326, 0.9994, 0.5566], ["Ga", 0.6657, 0.1654, 0.557], ["Ga", 0.8326, 0.5008, 0.557], ["Ga", 0.9985, 0.8326, 0.557], ["Ga", 0.9988, 0.3333, 0.5562], ["N", 0.0, 0.5, 0.5423], ["N", 0.1667, 0.8333, 0.5423], ["N", 0.0, 0.0, 0.5423], ["N", 0.1667, 0.3333, 0.5423], ["N", 0.3333, 0.6667, 0.5423], ["N", 0.3333, 0.1667, 0.5423], ["N", 0.5, 0.5, 0.5423], ["N", 0.6667, 0.8333, 0.5423], ["N", 0.5, 0.0, 0.5423], ["N", 0.6667, 0.3333, 0.5423], ["N", 0.8333, 0.6667, 0.5423], ["N", 0.8333, 0.1667, 0.5423], ["Ga", 0.0, 0.5, 0.4996], ["Ga", 0.1667, 0.8333, 0.4996], ["Ga", 0.0, 0.0, 0.4996], ["Ga", 0.1667, 0.3333, 0.4996], ["Ga", 0.3333, 0.6667, 0.4996], ["Ga", 0.3333, 0.1667, 0.4996], ["Ga", 0.5, 0.5, 0.4996], ["Ga", 0.6667, 0.8333, 0.4996], ["Ga", 0.5, 0.0, 0.4996], ["Ga", 0.6667, 0.3333, 0.4996], ["Ga", 0.8333, 0.6667, 0.4996], ["Ga", 0.8333, 0.1667, 0.4996], ["N", 0.1667, 0.6667, 0.4856], ["N", 0.3333, 1.0, 0.4856], ["N", 0.1667, 0.1667, 0.4856], ["N", 0.3333, 0.5, 0.4856], ["N", 0.5, 0.8333, 0.4856], ["N", 0.5, 0.3333, 0.4856], ["N", 0.6667, 0.6667, 0.4856], ["N", 0.8333, 1.0, 0.4856], ["N", 0.6667, 0.1667, 0.4856], ["N", 0.8333, 0.5, 0.4856], ["N", 0.0, 0.8333, 0.4856], ["N", 1.0, 0.3333, 0.4856], ["Ga", 0.1667, 0.6667, 0.4428], ["Ga", 0.3333, 1.0, 0.4428], ["Ga", 0.1667, 0.1667, 0.4428], ["Ga", 0.3333, 0.5, 0.4428], ["Ga", 0.5, 0.8333, 0.4428], ["Ga", 0.5, 0.3333, 0.4428], ["Ga", 0.6667, 0.6667, 0.4428], ["Ga", 0.8333, 1.0, 0.4428], ["Ga", 0.6667, 0.1667, 0.4428], ["Ga", 0.8333, 0.5, 0.4428], ["Ga", 0.0, 0.8333, 0.4428], ["Ga", 1.0, 0.3333, 0.4428], ["N", 0.0, 0.5, 0.4288], ["N", 0.1667, 0.8333, 0.4288], ["N", 0.0, 0.0, 0.4288], ["N", 0.1667, 0.3333, 0.4288], ["N", 0.3333, 0.6667, 0.4288], ["N", 0.3333, 0.1667, 0.4288], ["N", 0.5, 0.5, 0.4288], ["N", 0.6667, 0.8333, 0.4288], ["N", 0.5, 0.0, 0.4288], ["N", 0.6667, 0.3333, 0.4288], ["N", 0.8333, 0.6667, 0.4288], ["N", 0.8333, 0.1667, 0.4288], ["Ga", 0.0, 0.5, 0.3861], ["Ga", 0.1667, 0.8333, 0.3861], ["Ga", 0.0, 0.0, 0.3861], ["Ga", 0.1667, 0.3333, 0.3861], ["Ga", 0.3333, 0.6667, 0.3861], ["Ga", 0.3333, 0.1667, 0.3861], ["Ga", 0.5, 0.5, 0.3861], ["Ga", 0.6667, 0.8333, 0.3861], ["Ga", 0.5, 0.0, 0.3861], ["Ga", 0.6667, 0.3333, 0.3861], ["Ga", 0.8333, 0.6667, 0.3861], ["Ga", 0.8333, 0.1667, 0.3861], ["N", 0.1667, 0.6667, 0.3721], ["N", 0.3333, 1.0, 0.3721], ["N", 0.1667, 0.1667, 0.3721], ["N", 0.3333, 0.5, 0.3721], ["N", 0.5, 0.8333, 0.3721], ["N", 0.5, 0.3333, 0.3721], ["N", 0.6667, 0.6667, 0.3721], ["N", 0.8333, 1.0, 0.3721], ["N", 0.6667, 0.1667, 0.3721], ["N", 0.8333, 0.5, 0.3721], ["N", 0.0, 0.8333, 0.3721], ["N", 1.0, 0.3333, 0.3721], ["H", 0.3333, 1.0, 0.3498], ["H", 0.1667, 0.1667, 0.3498], ["H", 0.3333, 0.5, 0.3498], ["H", 0.5, 0.8333, 0.3498], ["H", 0.6667, 0.6667, 0.3498], ["H", 0.6667, 0.1667, 0.3498], ["H", 0.8333, 0.5, 0.3498], ["H", 0.0, 0.8333, 0.3498], ["H", 1.0, 0.3333, 0.3498], ["Ga", 0.0027, 0.5052, 0.0009], ["Ga", 0.1762, 0.8369, 0.9996], ["Ga", 0.0092, 0.0006, 0.9993], ["Ga", 0.1748, 0.3371, 0.0014], ["Ga", 0.3344, 0.6682, 0.9987], ["Ga", 0.3362, 0.17, 0.0002], ["Ga", 0.5037, 0.5068, 0.0017], ["Ga", 0.68, 0.8354, 0.997], ["Ga", 0.5057, 0.0056, 0.0015], ["Ga", 0.6731, 0.3393, 0.0008], ["Ga", 0.8344, 0.6635, 0.9996], ["Ga", 0.8304, 0.1649, 0.9991], ["N", 0.1714, 0.6697, 0.0143], ["N", 0.3378, 0.0037, 0.0146], ["N", 0.1686, 0.1682, 0.0147], ["N", 0.3359, 0.5056, 0.0155], ["N", 0.5076, 0.8345, 0.0113], ["N", 0.5036, 0.3372, 0.0135], ["N", 0.6732, 0.6716, 0.0144], ["N", 0.8411, 0.0036, 0.0127], ["N", 0.6707, 0.1704, 0.0151], ["N", 0.8375, 0.502, 0.0156], ["N", 0.005, 0.8311, 0.0132], ["N", 0.001, 0.3336, 0.0121], ["Ga", 0.1677, 0.6674, 0.0567], ["Ga", 0.3335, 0.0003, 0.0569], ["Ga", 0.1665, 0.1664, 0.057], ["Ga", 0.3336, 0.5012, 0.0573], ["Ga", 0.5013, 0.8326, 0.0556], ["Ga", 0.5005, 0.3337, 0.0565], ["Ga", 0.6681, 0.6681, 0.0567], ["Ga", 0.8343, 0.0003, 0.0559], ["Ga", 0.6676, 0.1674, 0.0571], ["Ga", 0.8338, 0.5005, 0.0573], ["Ga", 0.0006, 0.8325, 0.0561], ["Ga", 0.9997, 0.3331, 0.056], ["N", 0.0, 0.5, 0.0707], ["N", 0.1667, 0.8333, 0.0707], ["N", 0.0, 0.0, 0.0707], ["N", 0.1667, 0.3333, 0.0707], ["N", 0.3333, 0.6667, 0.0707], ["N", 0.3333, 0.1667, 0.0707], ["N", 0.5, 0.5, 0.0707], ["N", 0.6667, 0.8333, 0.0707], ["N", 0.5, 0.0, 0.0707], ["N", 0.6667, 0.3333, 0.0707], ["N", 0.8333, 0.6667, 0.0707], ["N", 0.8333, 0.1667, 0.0707], ["Ga", 0.0, 0.5, 0.1135], ["Ga", 0.1667, 0.8333, 0.1135], ["Ga", 0.0, 0.0, 0.1135], ["Ga", 0.1667, 0.3333, 0.1135], ["Ga", 0.3333, 0.6667, 0.1135], ["Ga", 0.3333, 0.1667, 0.1135], ["Ga", 0.5, 0.5, 0.1135], ["Ga", 0.6667, 0.8333, 0.1135], ["Ga", 0.5, 0.0, 0.1135], ["Ga", 0.6667, 0.3333, 0.1135], ["Ga", 0.8333, 0.6667, 0.1135], ["Ga", 0.8333, 0.1667, 0.1135], ["N", 0.1667, 0.6667, 0.1275], ["N", 0.3333, 1.0, 0.1275], ["N", 0.1667, 0.1667, 0.1275], ["N", 0.3333, 0.5, 0.1275], ["N", 0.5, 0.8333, 0.1275], ["N", 0.5, 0.3333, 0.1275], ["N", 0.6667, 0.6667, 0.1275], ["N", 0.8333, 1.0, 0.1275], ["N", 0.6667, 0.1667, 0.1275], ["N", 0.8333, 0.5, 0.1275], ["N", 0.0, 0.8333, 0.1275], ["N", 1.0, 0.3333, 0.1275], ["Ga", 0.1667, 0.6667, 0.1702], ["Ga", 0.3333, 1.0, 0.1702], ["Ga", 0.1667, 0.1667, 0.1702], ["Ga", 0.3333, 0.5, 0.1702], ["Ga", 0.5, 0.8333, 0.1702], ["Ga", 0.5, 0.3333, 0.1702], ["Ga", 0.6667, 0.6667, 0.1702], ["Ga", 0.8333, 1.0, 0.1702], ["Ga", 0.6667, 0.1667, 0.1702], ["Ga", 0.8333, 0.5, 0.1702], ["Ga", 0.0, 0.8333, 0.1702], ["Ga", 1.0, 0.3333, 0.1702], ["N", 0.0, 0.5, 0.1842], ["N", 0.1667, 0.8333, 0.1842], ["N", 0.0, 0.0, 0.1842], ["N", 0.1667, 0.3333, 0.1842], ["N", 0.3333, 0.6667, 0.1842], ["N", 0.3333, 0.1667, 0.1842], ["N", 0.5, 0.5, 0.1842], ["N", 0.6667, 0.8333, 0.1842], ["N", 0.5, 0.0, 0.1842], ["N", 0.6667, 0.3333, 0.1842], ["N", 0.8333, 0.6667, 0.1842], ["N", 0.8333, 0.1667, 0.1842], ["Ga", 0.0, 0.5, 0.227], ["Ga", 0.1667, 0.8333, 0.227], ["Ga", 0.0, 0.0, 0.227], ["Ga", 0.1667, 0.3333, 0.227], ["Ga", 0.3333, 0.6667, 0.227], ["Ga", 0.3333, 0.1667, 0.227], ["Ga", 0.5, 0.5, 0.227], ["Ga", 0.6667, 0.8333, 0.227], ["Ga", 0.5, 0.0, 0.227], ["Ga", 0.6667, 0.3333, 0.227], ["Ga", 0.8333, 0.6667, 0.227], ["Ga", 0.8333, 0.1667, 0.227], ["N", 0.1667, 0.6667, 0.241], ["N", 0.3333, 1.0, 0.241], ["N", 0.1667, 0.1667, 0.241], ["N", 0.3333, 0.5, 0.241], ["N", 0.5, 0.8333, 0.241], ["N", 0.5, 0.3333, 0.241], ["N", 0.6667, 0.6667, 0.241], ["N", 0.8333, 1.0, 0.241], ["N", 0.6667, 0.1667, 0.241], ["N", 0.8333, 0.5, 0.241], ["N", 0.0, 0.8333, 0.241], ["N", 1.0, 0.3333, 0.241], ["H", 0.3333, 1.0, 0.2633], ["H", 0.1667, 0.1667, 0.2633], ["H", 0.3333, 0.5, 0.2633], ["H", 0.5, 0.8333, 0.2633], ["H", 0.6667, 0.6667, 0.2633], ["H", 0.6667, 0.1667, 0.2633], ["H", 0.8333, 0.5, 0.2633], ["H", 0.0, 0.8333, 0.2633], ["H", 1.0, 0.3333, 0.2633], ["O", 0.2916, 0.65, 0.8569], ["Be", 0.7391, 0.4452, 0.7417], ["O", 0.3318, 0.9777, 0.7989], ["O", 0.2548, 0.9355, 0.8589], ["Y", 0.3, 0.2819, 0.9233], ["O", 0.4745, 0.7943, 0.7965], ["Be", 0.1344, 0.5972, 0.8425], ["Be", 0.9097, 0.6337, 0.8427], ["Be", 0.2946, 0.1098, 0.7182], ["O", 0.8002, 0.6834, 0.6562], ["O", 0.9766, 0.4296, 0.7111], ["O", 0.3289, 0.4121, 0.8539], ["O", 0.5136, 0.5017, 0.6508], ["O", 0.5423, 0.1263, 0.7576], ["Be", 0.009, 0.1824, 0.664], ["Y", 0.2095, 0.0727, 0.827], ["Be", 0.1168, 0.348, 0.8085], ["O", 0.0288, 0.9717, 0.9594], ["O", 0.3044, 0.1523, 0.9612], ["Be", 0.3788, 0.9287, 0.9449], ["O", 0.5951, 0.7624, 0.9026], ["O", 0.8811, 0.8157, 0.914], ["O", 0.8015, 0.1603, 0.9577], ["O", 0.2559, 0.0433, 0.7499], ["Be", 0.1839, 0.2892, 0.773], ["Y", 0.9996, 0.2274, 0.869], ["Y", 0.3754, 0.862, 0.831], ["Be", 0.6854, 0.2188, 0.7765], ["Be", 0.6844, 0.1721, 0.8313], ["Y", 0.5724, 0.9289, 0.7553], ["O", 0.4263, 0.2306, 0.8475], ["Y", 0.7099, 0.6947, 0.744], ["Be", 0.5683, 0.1769, 0.724], ["O", 0.0752, 0.6079, 0.7561], ["Y", 0.1644, 0.8244, 0.7716], ["Be", 0.6725, 0.3502, 0.9141], ["O", 0.1444, 0.0324, 0.6997], ["O", 0.3396, 0.8256, 0.7439], ["O", 0.3547, 0.5007, 0.9174], ["O", 0.3117, 0.5212, 0.7177], ["O", 0.2995, 0.6447, 0.9574], ["O", 0.3227, 0.6644, 0.6546], ["O", 0.4252, 0.103, 0.705], ["Be", 0.0014, 0.5828, 0.7246], ["O", 0.7096, 0.3456, 0.9612], ["Be", 0.0821, 0.6688, 0.6658], ["O", 0.1049, 0.6974, 0.6994], ["O", 0.0041, 0.5854, 0.8596], ["O", 0.0133, 0.0339, 0.6539], ["Y", 0.9594, 0.482, 0.7946], ["Y", 0.891, 0.0267, 0.8045], ["Be", 0.7082, 0.0285, 0.8544], ["Be", 0.8851, 0.8751, 0.9443], ["O", 0.0975, 0.386, 0.7765], ["O", 0.4859, 0.5358, 0.9631], ["Y", 0.6398, 0.6063, 0.9278], ["O", 0.3456, 0.4099, 0.7659], ["Y", 0.8048, 0.8564, 0.8726], ["Be", 0.3367, 0.4047, 0.7316], ["O", 0.5205, 0.0332, 0.9613], ["Y", 0.0805, 0.818, 0.8915], ["O", 0.23, 0.0319, 0.9131], ["Be", 0.4819, 0.6615, 0.7123], ["O", 0.005, 0.5161, 0.6539], ["O", 0.9989, 0.0367, 0.8478], ["O", 0.7094, 0.1229, 0.7125], ["O", 0.0041, 0.53, 0.9602], ["O", 0.8041, 0.361, 0.7608], ["O", 0.4958, 0.9444, 0.6544], ["Be", 0.1833, 0.0198, 0.9462], ["Y", 0.6572, 0.971, 0.9245], ["O", 0.6493, 0.2525, 0.8096], ["O", 0.1388, 0.2249, 0.8056], ["O", 0.1117, 0.4319, 0.8341], ["O", 0.5465, 0.4466, 0.8167], ["Be", 0.1505, 0.6664, 0.9468], ["O", 0.5848, 0.606, 0.7007], ["O", 0.8383, 0.5719, 0.8125], ["O", 0.0581, 0.9538, 0.788], ["O", 0.4076, 0.2295, 0.7898], ["Be", 0.665, 0.1942, 0.9494], ["O", 0.9132, 0.755, 0.8577], ["O", 0.222, 0.8399, 0.959], ["Y", 0.4436, 0.1057, 0.8875], ["O", 0.624, 0.7874, 0.6522], ["Y", 0.3524, 0.6814, 0.9034], ["O", 0.0232, 0.2054, 0.699], ["Be", 0.4807, 0.7892, 0.6619], ["O", 0.8045, 0.621, 0.9605], ["Be", 0.1267, 0.1655, 0.7146], ["Be", 0.2668, 0.5007, 0.8488], ["Be", 0.8432, 0.5062, 0.9482], ["Be", 0.4379, 0.3801, 0.8433], ["Y", 0.4898, 0.3378, 0.6807], ["Be", 0.3373, 0.5167, 0.9513], ["Be", 0.5149, 0.2688, 0.8164], ["O", 0.7695, 0.1125, 0.7748], ["Y", 0.1638, 0.4729, 0.6818], ["Y", 0.9523, 0.8009, 0.6906], ["O", 0.0925, 0.1625, 0.75], ["O", 0.0845, 0.2125, 0.9106], ["Y", 0.2997, 0.6173, 0.7628], ["O", 0.8512, 0.1638, 0.6547], ["O", 0.7857, 0.0435, 0.8852], ["O", 0.3095, 0.2734, 0.7142], ["O", 0.1634, 0.6802, 0.8107], ["Be", 0.6897, 0.5089, 0.8004], ["O", 0.8245, 0.4883, 0.913], ["O", 0.8263, 0.8743, 0.7124], ["Be", 0.6188, 0.8156, 0.8064], ["O", 0.5332, 0.3561, 0.9096], ["Y", 0.7344, 0.9686, 0.6847], ["O", 0.9861, 0.3842, 0.8951], ["O", 0.6401, 0.4829, 0.7667], ["O", 0.8625, 0.6104, 0.7274], ["O", 0.6464, 0.3209, 0.6526], ["O", 0.6898, 0.8915, 0.8354], ["Be", 0.1652, 0.0791, 0.6667], ["Be", 0.4707, 0.3892, 0.7812], ["O", 0.7278, 0.8336, 0.7829], ["O", 0.5714, 0.0506, 0.8519], ["Y", 0.9211, 0.2458, 0.7403], ["Y", 0.3398, 0.8806, 0.6939], ["O", 0.7352, 0.8504, 0.9571], ["O", 0.6517, 0.34, 0.7146], ["O", 0.6433, 0.1912, 0.9149], ["O", 0.1386, 0.318, 0.6508], ["Y", 0.7966, 0.3184, 0.681], ["O", 0.5003, 0.8072, 0.6974], ["Y", 0.0074, 0.3219, 0.9373], ["Be", 0.3957, 0.0997, 0.7731], ["Be", 0.9699, 0.5151, 0.8941], ["O", 0.1382, 0.8168, 0.6534], ["Be", 0.6314, 0.6413, 0.6661], ["O", 0.2026, 0.3648, 0.9615], ["O", 0.5181, 0.7066, 0.7455], ["O", 0.3097, 0.165, 0.653], ["Be", 0.1314, 0.0548, 0.7628], ["O", 0.8226, 0.1683, 0.8346], ["O", 0.1274, 0.6605, 0.9123], ["O", 0.4253, 0.906, 0.914]]}, "structure_after_r2scan": {"lattice_angstrom": [[9.567, 5.524, 0.0], [-9.567, 5.524, 0.0], [0.0, 0.0, 45.766]], "sites_fractional": [["Ga", 0.9957, 0.4994, 0.6127], ["Ga", 0.161, 0.8323, 0.6131], ["Ga", 0.997, 0.0011, 0.6129], ["Ga", 0.1627, 0.3312, 0.611], ["Ga", 0.3265, 0.6629, 0.6135], ["Ga", 0.3278, 0.1649, 0.613], ["Ga", 0.4963, 0.4968, 0.6114], ["Ga", 0.6578, 0.8236, 0.6115], ["Ga", 0.4957, 0.992, 0.6154], ["Ga", 0.6597, 0.3299, 0.6131], ["Ga", 0.8248, 0.6665, 0.6158], ["Ga", 0.8306, 0.1642, 0.6132], ["N", 0.1624, 0.6659, 0.599], ["N", 0.3313, 0.9976, 0.6004], ["N", 0.1624, 0.1644, 0.5979], ["N", 0.3292, 0.4989, 0.5988], ["N", 0.4935, 0.8277, 0.5985], ["N", 0.4943, 0.3283, 0.5984], ["N", 0.6636, 0.663, 0.5977], ["N", 0.827, 0.9953, 0.5998], ["N", 0.662, 0.1615, 0.6004], ["N", 0.8282, 0.5006, 0.6005], ["N", 0.9935, 0.832, 0.6], ["N", 0.9938, 0.3322, 0.5986], ["Ga", 0.1666, 0.6668, 0.5564], ["Ga", 0.3337, 0.9998, 0.5572], ["Ga", 0.1665, 0.1663, 0.5559], ["Ga", 0.3332, 0.5006, 0.5562], ["Ga", 0.4989, 0.8328, 0.5564], ["Ga", 0.4992, 0.3324, 0.5562], ["Ga", 0.6671, 0.6664, 0.5559], ["Ga", 0.8327, 0.9994, 0.5566], ["Ga", 0.6657, 0.1655, 0.5571], ["Ga", 0.8325, 0.5008, 0.5571], ["Ga", 0.9986, 0.8327, 0.557], ["Ga", 0.9989, 0.3334, 0.5562], ["N", 0.0, 0.5, 0.5423], ["N", 0.1667, 0.8333, 0.5423], ["N", 0.0, 0.0, 0.5423], ["N", 0.1667, 0.3333, 0.5423], ["N", 0.3333, 0.6667, 0.5423], ["N", 0.3333, 0.1667, 0.5423], ["N", 0.5, 0.5, 0.5423], ["N", 0.6667, 0.8333, 0.5423], ["N", 0.5, 0.0, 0.5423], ["N", 0.6667, 0.3333, 0.5423], ["N", 0.8333, 0.6667, 0.5423], ["N", 0.8333, 0.1667, 0.5423], ["Ga", 0.0, 0.5, 0.4996], ["Ga", 0.1667, 0.8333, 0.4996], ["Ga", 0.0, 0.0, 0.4996], ["Ga", 0.1667, 0.3333, 0.4996], ["Ga", 0.3333, 0.6667, 0.4996], ["Ga", 0.3333, 0.1667, 0.4996], ["Ga", 0.5, 0.5, 0.4996], ["Ga", 0.6667, 0.8333, 0.4996], ["Ga", 0.5, 0.0, 0.4996], ["Ga", 0.6667, 0.3333, 0.4996], ["Ga", 0.8333, 0.6667, 0.4996], ["Ga", 0.8333, 0.1667, 0.4996], ["N", 0.1667, 0.6667, 0.4856], ["N", 0.3333, 1.0, 0.4856], ["N", 0.1667, 0.1667, 0.4856], ["N", 0.3333, 0.5, 0.4856], ["N", 0.5, 0.8333, 0.4856], ["N", 0.5, 0.3333, 0.4856], ["N", 0.6667, 0.6667, 0.4856], ["N", 0.8333, 1.0, 0.4856], ["N", 0.6667, 0.1667, 0.4856], ["N", 0.8333, 0.5, 0.4856], ["N", 0.0, 0.8333, 0.4856], ["N", 1.0, 0.3333, 0.4856], ["Ga", 0.1667, 0.6667, 0.4428], ["Ga", 0.3333, 1.0, 0.4428], ["Ga", 0.1667, 0.1667, 0.4428], ["Ga", 0.3333, 0.5, 0.4428], ["Ga", 0.5, 0.8333, 0.4428], ["Ga", 0.5, 0.3333, 0.4428], ["Ga", 0.6667, 0.6667, 0.4428], ["Ga", 0.8333, 1.0, 0.4428], ["Ga", 0.6667, 0.1667, 0.4428], ["Ga", 0.8333, 0.5, 0.4428], ["Ga", 0.0, 0.8333, 0.4428], ["Ga", 1.0, 0.3333, 0.4428], ["N", 0.0, 0.5, 0.4288], ["N", 0.1667, 0.8333, 0.4288], ["N", 0.0, 0.0, 0.4288], ["N", 0.1667, 0.3333, 0.4288], ["N", 0.3333, 0.6667, 0.4288], ["N", 0.3333, 0.1667, 0.4288], ["N", 0.5, 0.5, 0.4288], ["N", 0.6667, 0.8333, 0.4288], ["N", 0.5, 0.0, 0.4288], ["N", 0.6667, 0.3333, 0.4288], ["N", 0.8333, 0.6667, 0.4288], ["N", 0.8333, 0.1667, 0.4288], ["Ga", 0.0, 0.5, 0.3861], ["Ga", 0.1667, 0.8333, 0.3861], ["Ga", 0.0, 0.0, 0.3861], ["Ga", 0.1667, 0.3333, 0.3861], ["Ga", 0.3333, 0.6667, 0.3861], ["Ga", 0.3333, 0.1667, 0.3861], ["Ga", 0.5, 0.5, 0.3861], ["Ga", 0.6667, 0.8333, 0.3861], ["Ga", 0.5, 0.0, 0.3861], ["Ga", 0.6667, 0.3333, 0.3861], ["Ga", 0.8333, 0.6667, 0.3861], ["Ga", 0.8333, 0.1667, 0.3861], ["N", 0.1667, 0.6667, 0.3721], ["N", 0.3333, 1.0, 0.3721], ["N", 0.1667, 0.1667, 0.3721], ["N", 0.3333, 0.5, 0.3721], ["N", 0.5, 0.8333, 0.3721], ["N", 0.5, 0.3333, 0.3721], ["N", 0.6667, 0.6667, 0.3721], ["N", 0.8333, 1.0, 0.3721], ["N", 0.6667, 0.1667, 0.3721], ["N", 0.8333, 0.5, 0.3721], ["N", 0.0, 0.8333, 0.3721], ["N", 1.0, 0.3333, 0.3721], ["H", 0.3333, 1.0, 0.3498], ["H", 0.1667, 0.1667, 0.3498], ["H", 0.3333, 0.5, 0.3498], ["H", 0.5, 0.8333, 0.3498], ["H", 0.6667, 0.6667, 0.3498], ["H", 0.6667, 0.1667, 0.3498], ["H", 0.8333, 0.5, 0.3498], ["H", 0.0, 0.8333, 0.3498], ["H", 1.0, 0.3333, 0.3498], ["Ga", 0.0039, 0.5062, 0.001], ["Ga", 0.1773, 0.8377, 0.9995], ["Ga", 0.0103, 0.001, 0.9994], ["Ga", 0.1751, 0.3373, 0.002], ["Ga", 0.3351, 0.669, 0.999], ["Ga", 0.3368, 0.1704, 0.0002], ["Ga", 0.5032, 0.5069, 0.0007], ["Ga", 0.6817, 0.8367, 0.9972], ["Ga", 0.5068, 0.0069, 0.0014], ["Ga", 0.6743, 0.34, 0.0007], ["Ga", 0.8358, 0.6641, 0.9998], ["Ga", 0.8316, 0.166, 0.9987], ["N", 0.1724, 0.6707, 0.0145], ["N", 0.3388, 0.0044, 0.0145], ["N", 0.1697, 0.1683, 0.0148], ["N", 0.3375, 0.5066, 0.0154], ["N", 0.509, 0.8358, 0.0113], ["N", 0.5046, 0.3383, 0.0131], ["N", 0.6731, 0.6711, 0.014], ["N", 0.8426, 0.005, 0.0127], ["N", 0.672, 0.1713, 0.0149], ["N", 0.8385, 0.5026, 0.0156], ["N", 0.0061, 0.8318, 0.0132], ["N", 0.0016, 0.3344, 0.0123], ["Ga", 0.1677, 0.6675, 0.0568], ["Ga", 0.3336, 0.0004, 0.0568], ["Ga", 0.1666, 0.1663, 0.057], ["Ga", 0.3341, 0.5014, 0.0572], ["Ga", 0.5015, 0.8329, 0.0555], ["Ga", 0.5006, 0.334, 0.0563], ["Ga", 0.6678, 0.6677, 0.0564], ["Ga", 0.8346, 0.0007, 0.0559], ["Ga", 0.6677, 0.1676, 0.057], ["Ga", 0.8339, 0.5006, 0.0573], ["Ga", 0.0007, 0.8326, 0.0561], ["Ga", 0.9995, 0.3331, 0.0561], ["N", 0.0, 0.5, 0.0707], ["N", 0.1667, 0.8333, 0.0707], ["N", 0.0, 0.0, 0.0707], ["N", 0.1667, 0.3333, 0.0707], ["N", 0.3333, 0.6667, 0.0707], ["N", 0.3333, 0.1667, 0.0707], ["N", 0.5, 0.5, 0.0707], ["N", 0.6667, 0.8333, 0.0707], ["N", 0.5, 0.0, 0.0707], ["N", 0.6667, 0.3333, 0.0707], ["N", 0.8333, 0.6667, 0.0707], ["N", 0.8333, 0.1667, 0.0707], ["Ga", 0.0, 0.5, 0.1135], ["Ga", 0.1667, 0.8333, 0.1135], ["Ga", 0.0, 0.0, 0.1135], ["Ga", 0.1667, 0.3333, 0.1135], ["Ga", 0.3333, 0.6667, 0.1135], ["Ga", 0.3333, 0.1667, 0.1135], ["Ga", 0.5, 0.5, 0.1135], ["Ga", 0.6667, 0.8333, 0.1135], ["Ga", 0.5, 0.0, 0.1135], ["Ga", 0.6667, 0.3333, 0.1135], ["Ga", 0.8333, 0.6667, 0.1135], ["Ga", 0.8333, 0.1667, 0.1135], ["N", 0.1667, 0.6667, 0.1275], ["N", 0.3333, 1.0, 0.1275], ["N", 0.1667, 0.1667, 0.1275], ["N", 0.3333, 0.5, 0.1275], ["N", 0.5, 0.8333, 0.1275], ["N", 0.5, 0.3333, 0.1275], ["N", 0.6667, 0.6667, 0.1275], ["N", 0.8333, 1.0, 0.1275], ["N", 0.6667, 0.1667, 0.1275], ["N", 0.8333, 0.5, 0.1275], ["N", 0.0, 0.8333, 0.1275], ["N", 1.0, 0.3333, 0.1275], ["Ga", 0.1667, 0.6667, 0.1702], ["Ga", 0.3333, 1.0, 0.1702], ["Ga", 0.1667, 0.1667, 0.1702], ["Ga", 0.3333, 0.5, 0.1702], ["Ga", 0.5, 0.8333, 0.1702], ["Ga", 0.5, 0.3333, 0.1702], ["Ga", 0.6667, 0.6667, 0.1702], ["Ga", 0.8333, 1.0, 0.1702], ["Ga", 0.6667, 0.1667, 0.1702], ["Ga", 0.8333, 0.5, 0.1702], ["Ga", 0.0, 0.8333, 0.1702], ["Ga", 1.0, 0.3333, 0.1702], ["N", 0.0, 0.5, 0.1842], ["N", 0.1667, 0.8333, 0.1842], ["N", 0.0, 0.0, 0.1842], ["N", 0.1667, 0.3333, 0.1842], ["N", 0.3333, 0.6667, 0.1842], ["N", 0.3333, 0.1667, 0.1842], ["N", 0.5, 0.5, 0.1842], ["N", 0.6667, 0.8333, 0.1842], ["N", 0.5, 0.0, 0.1842], ["N", 0.6667, 0.3333, 0.1842], ["N", 0.8333, 0.6667, 0.1842], ["N", 0.8333, 0.1667, 0.1842], ["Ga", 0.0, 0.5, 0.227], ["Ga", 0.1667, 0.8333, 0.227], ["Ga", 0.0, 0.0, 0.227], ["Ga", 0.1667, 0.3333, 0.227], ["Ga", 0.3333, 0.6667, 0.227], ["Ga", 0.3333, 0.1667, 0.227], ["Ga", 0.5, 0.5, 0.227], ["Ga", 0.6667, 0.8333, 0.227], ["Ga", 0.5, 0.0, 0.227], ["Ga", 0.6667, 0.3333, 0.227], ["Ga", 0.8333, 0.6667, 0.227], ["Ga", 0.8333, 0.1667, 0.227], ["N", 0.1667, 0.6667, 0.241], ["N", 0.3333, 1.0, 0.241], ["N", 0.1667, 0.1667, 0.241], ["N", 0.3333, 0.5, 0.241], ["N", 0.5, 0.8333, 0.241], ["N", 0.5, 0.3333, 0.241], ["N", 0.6667, 0.6667, 0.241], ["N", 0.8333, 1.0, 0.241], ["N", 0.6667, 0.1667, 0.241], ["N", 0.8333, 0.5, 0.241], ["N", 0.0, 0.8333, 0.241], ["N", 1.0, 0.3333, 0.241], ["H", 0.3333, 1.0, 0.2633], ["H", 0.1667, 0.1667, 0.2633], ["H", 0.3333, 0.5, 0.2633], ["H", 0.5, 0.8333, 0.2633], ["H", 0.6667, 0.6667, 0.2633], ["H", 0.6667, 0.1667, 0.2633], ["H", 0.8333, 0.5, 0.2633], ["H", 0.0, 0.8333, 0.2633], ["H", 1.0, 0.3333, 0.2633], ["O", 0.2937, 0.6507, 0.8568], ["Be", 0.7422, 0.4444, 0.7422], ["O", 0.3314, 0.9766, 0.7992], ["O", 0.2556, 0.933, 0.859], ["Y", 0.3055, 0.2876, 0.9237], ["O", 0.476, 0.7949, 0.7957], ["Be", 0.137, 0.5968, 0.8426], ["Be", 0.9123, 0.6322, 0.8428], ["Be", 0.2929, 0.1089, 0.7183], ["O", 0.8006, 0.6849, 0.656], ["O", 0.9755, 0.4262, 0.7112], ["O", 0.3396, 0.4199, 0.8538], ["O", 0.5152, 0.5011, 0.6506], ["O", 0.543, 0.1274, 0.7579], ["Be", 0.0123, 0.1851, 0.6639], ["Y", 0.2103, 0.0706, 0.8271], ["Be", 0.1216, 0.3481, 0.809], ["O", 0.031, 0.9726, 0.9595], ["O", 0.3069, 0.1538, 0.961], ["Be", 0.3803, 0.9304, 0.945], ["O", 0.5935, 0.759, 0.9031], ["O", 0.882, 0.8182, 0.9139], ["O", 0.8044, 0.1629, 0.9571], ["O", 0.2568, 0.0433, 0.7502], ["Be", 0.1869, 0.2901, 0.7733], ["Y", 0.9978, 0.224, 0.8694], ["Y", 0.3774, 0.8601, 0.8308], ["Be", 0.6892, 0.2176, 0.7768], ["Be", 0.6855, 0.1712, 0.8314], ["Y", 0.5779, 0.9326, 0.7533], ["O", 0.4276, 0.2295, 0.8477], ["Y", 0.7119, 0.6941, 0.7442], ["Be", 0.5536, 0.1842, 0.7261], ["O", 0.079, 0.6076, 0.7561], ["Y", 0.1655, 0.8235, 0.7718], ["Be", 0.6746, 0.3562, 0.9141], ["O", 0.1445, 0.0309, 0.6999], ["O", 0.3431, 0.8278, 0.7434], ["O", 0.3305, 0.4937, 0.9173], ["O", 0.314, 0.5222, 0.7179], ["O", 0.2996, 0.6449, 0.9579], ["O", 0.3233, 0.6669, 0.6549], ["O", 0.4244, 0.1047, 0.7053], ["Be", 0.0043, 0.5797, 0.7246], ["O", 0.713, 0.3478, 0.9612], ["Be", 0.088, 0.6681, 0.6655], ["O", 0.1104, 0.6934, 0.6991], ["O", 0.0068, 0.585, 0.8597], ["O", 0.0137, 0.0352, 0.6539], ["Y", 0.9651, 0.482, 0.7945], ["Y", 0.8924, 0.0256, 0.8047], ["Be", 0.7084, 0.0264, 0.8542], ["Be", 0.8876, 0.8774, 0.9444], ["O", 0.103, 0.3867, 0.777], ["O", 0.4822, 0.5313, 0.9617], ["Y", 0.6478, 0.6091, 0.9282], ["O", 0.3493, 0.4095, 0.7658], ["Y", 0.8022, 0.852, 0.8722], ["Be", 0.3396, 0.4058, 0.7315], ["O", 0.5227, 0.0351, 0.9611], ["Y", 0.0803, 0.8177, 0.8917], ["O", 0.2327, 0.0328, 0.9129], ["Be", 0.4845, 0.6625, 0.7122], ["O", 0.0071, 0.5155, 0.6538], ["O", 0.999, 0.0345, 0.8478], ["O", 0.7251, 0.1144, 0.713], ["O", 0.0064, 0.5315, 0.9603], ["O", 0.8071, 0.3608, 0.761], ["O", 0.4953, 0.9454, 0.6545], ["Be", 0.1845, 0.0235, 0.9459], ["Y", 0.6592, 0.97, 0.9248], ["O", 0.6509, 0.2518, 0.8097], ["O", 0.1428, 0.2246, 0.8058], ["O", 0.1147, 0.4309, 0.8346], ["O", 0.5514, 0.4445, 0.817], ["Be", 0.153, 0.668, 0.9471], ["O", 0.5865, 0.6061, 0.7005], ["O", 0.8427, 0.5708, 0.8124], ["O", 0.058, 0.952, 0.7879], ["O", 0.4094, 0.229, 0.7901], ["Be", 0.6673, 0.197, 0.9489], ["O", 0.9122, 0.7515, 0.8579], ["O", 0.2247, 0.8398, 0.9591], ["Y", 0.4428, 0.1008, 0.887], ["O", 0.6237, 0.7871, 0.6519], ["Y", 0.3527, 0.683, 0.9033], ["O", 0.0283, 0.2074, 0.6987], ["Be", 0.4831, 0.7921, 0.6622], ["O", 0.8102, 0.6241, 0.9605], ["Be", 0.1293, 0.1668, 0.7147], ["Be", 0.2699, 0.5014, 0.8492], ["Be", 0.848, 0.5078, 0.9484], ["Be", 0.4432, 0.3811, 0.8435], ["Y", 0.4912, 0.3373, 0.6805], ["Be", 0.3319, 0.5158, 0.9514], ["Be", 0.5176, 0.269, 0.8166], ["O", 0.77, 0.1137, 0.7753], ["Y", 0.1638, 0.4732, 0.6822], ["Y", 0.9545, 0.7942, 0.6907], ["O", 0.094, 0.1625, 0.7503], ["O", 0.0866, 0.2102, 0.9106], ["Y", 0.3065, 0.621, 0.7631], ["O", 0.8533, 0.1634, 0.6545], ["O", 0.7842, 0.04, 0.8852], ["O", 0.3103, 0.2733, 0.7142], ["O", 0.1657, 0.6791, 0.8107], ["Be", 0.6937, 0.5073, 0.8005], ["O", 0.8292, 0.4911, 0.9131], ["O", 0.8325, 0.8709, 0.7127], ["Be", 0.62, 0.8165, 0.8056], ["O", 0.542, 0.3746, 0.9104], ["Y", 0.7458, 0.9658, 0.6843], ["O", 0.9891, 0.3848, 0.8951], ["O", 0.643, 0.482, 0.7668], ["O", 0.8665, 0.6095, 0.7272], ["O", 0.6482, 0.3186, 0.653], ["O", 0.6891, 0.8898, 0.835], ["Be", 0.1646, 0.0779, 0.667], ["Be", 0.4725, 0.3879, 0.7813], ["O", 0.731, 0.8342, 0.7825], ["O", 0.5722, 0.0487, 0.8518], ["Y", 0.9243, 0.2442, 0.7407], ["Y", 0.3419, 0.8807, 0.6941], ["O", 0.7377, 0.8519, 0.9573], ["O", 0.6505, 0.3385, 0.7154], ["O", 0.6407, 0.1961, 0.9147], ["O", 0.1403, 0.321, 0.6506], ["Y", 0.7937, 0.308, 0.6821], ["O", 0.5046, 0.8096, 0.6974], ["Y", 0.0143, 0.3246, 0.937], ["Be", 0.3958, 0.0982, 0.7738], ["Be", 0.9731, 0.5161, 0.8942], ["O", 0.1361, 0.8154, 0.6535], ["Be", 0.6318, 0.6409, 0.666], ["O", 0.2025, 0.363, 0.9624], ["O", 0.5223, 0.7082, 0.7452], ["O", 0.3089, 0.165, 0.6531], ["Be", 0.1312, 0.0533, 0.7628], ["O", 0.8229, 0.1662, 0.8349], ["O", 0.1295, 0.662, 0.9125], ["O", 0.4279, 0.9075, 0.9141]]}, "definitions": "The barrier for holes is the channel's valence edge less the insulator's, and that for electrons is the insulator's conduction edge less the channel's. By our own rule, the glass's valence edge passes over one filled level for every 20 anions, which in oxides usually puts it 0.2 to 0.7 eV under the highest, and with nitrogen can put it further. Its conduction edge passes over up to as many empty levels that are spread over fewer than ten atoms.", "run_times": ["r²SCAN and HSE06 on the channel's crystal (4 atoms): 11 s on 16 vCPUs (Intel Xeon).", "melt, quench and vibrations of the glass with PET-MAD, 6 runs (121 atoms): 1,148 to 1,803 s each on 4 vCPUs (AMD EPYC, Intel Xeon).", "r²SCAN relaxation of the glass in the DFT code, 6 runs (121 atoms): 194 to 363 s each on 16 vCPUs (Intel Xeon).", "levels of the glass in the DFT code, once with HSE06 and twice with dielectric-dependent PBE0, 6 runs (121 atoms): 228 to 395 s each on 16 vCPUs (Intel Xeon).", "melt and quench of the insulator on the channel with PET-MAD, 10 runs (309 atoms): 752 to 1,524 s each on 16 vCPUs (AMD EPYC, Intel Xeon).", "r²SCAN relaxation of the stack in the DFT code, 10 runs (399 atoms): 554 to 1,122 s each on 16 vCPUs (Intel Xeon)."]}